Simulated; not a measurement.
{"formula": "PdCrSbO6", "space_group": "P4_2nm", "property": "lattice thermal conductivity", "of": {"temperature_K": 600}, "method": {"name": "the phonons' Boltzmann equation with three-phonon, four-phonon and isotope scattering but none by spins, and wave-like tunnelling between branches, on forces from r²SCAN+U", "program": "The DFT code, phono3py 4.13 and FourPhonon 1.3, with our own scripts for the force constants", "known_error": "In our test of r²SCAN near 300 K on 44 crystals that are bonded in three dimensions, it lay typically 13% above single crystals' measured values and 50% above polycrystals', and one in ten was off by a factor of 2. None of those was a metal or a magnet, or held hydrogen."}, "notes": ["The conductivity is a mean over directions, for the perfect lattice as it is at 0 K, whether or not that survives to this temperature.", "The force constants were fitted to the forces in 40 randomly displaced supercells, with Born charges found by perturbation theory with PBEsol+U, on the crystal as relaxed in that, with a U of 2.8 eV on Cr.", "The forces are those of the antiferromagnetic state that was calculated, at 0 K. Heat that the spins carry is left out, and so is their scattering of phonons. That scattering would lower the lattice's part, above all where the spins are disordered. In our test at 300 K, MnF₂, MnO and MnTe, and NiO and Fe₂O₃ with a U, came out at 0.7 to 1.4 times their measured conductivities, but Cr₂O₃ at 3.4 times.", "The strongest bonds set the cubic forces' share, which says little of a loosely held atom.", "The carriers' medians are weighted by the heat that each mode carries, and that of the free path needn't be the product of the other two. These medians follow whichever modes still carry the heat, so more scattering can raise them.", "Branches are counted from the lowest at each wavevector.", "The phonons' mesh has 405 wavevectors, and a listed mode's share of the heat is that of all its equivalent wavevectors together. The modes nearest Γ also stand for the longer waves that the mesh misses, so their shares, and those of the lowest frequencies, depend on the mesh. The four-phonon rates are sampled at random, so the lifetime and share of a mode that is scattered mostly that way can be far off.", "Tunnelling between branches is in the conductivity, and is left out of the shares of the heat and of the medians.", "The crystal is taken as perfectly ordered, and any mixing of its elements on one kind of site, as in a solid solution, would usually lower the conductivity, and greatly if their masses differ widely.", "An element's sites are numbered in the order in which the structure lists them.", "The heat capacity and the diffusivity too are the vibrations' alone.", "Wavevectors q are in the reciprocal axes of the conventional cell.", "The values leave out spin–orbit coupling.", "The remaining notes are on the crystal's structure and ground state.", "In our tests on oxides, the gap in r²SCAN with a U missed measured ones by 0.5 eV on average, and was about as often too wide as too narrow.", "r²SCAN+U can choose the wrong magnetic order, or give one to a crystal that really has none."], "values": {"conductivity_W_per_m_K": 12, "conductivity_by_axis_W_per_m_K": {"a": 10, "b": 10, "c": 15}, "isotopically_pure_conductivity_W_per_m_K": 12, "conductivity_in_100_nm_grains_W_per_m_K": 8.5, "conductivity_by_axis_within_one_100_nm_grain_W_per_m_K": {"a": 7.7, "b": 7.7, "c": 10}, "frequency_below_which_heat_is_carried_in_100_nm_grains_cm-1": {"50%": 119, "90%": 266}, "percent_of_heat_by_the_lowest_three_branches_in_100_nm_grains": 58, "lattice_thermal_diffusivity_mm2_per_s": 3.4, "isochoric_heat_capacity_MJ_per_m3_K": 3.5, "heat_carriers": {"median_free_path_nm": 32, "median_speed_km_per_s": 4.0, "median_lifetime_ps": 7.6, "percent_of_heat_capacity_that_carries_half_the_heat": 1.3}, "frequency_below_which_heat_is_carried_cm-1": {"50%": 104, "90%": 220}, "percent_of_heat_by_frequency_cm-1": {"0 to 50": 16, "50 to 100": 31, "100 to 150": 33, "150 to 200": 9, "200 to 250": 3, "250 to 300": 4, "over 300": 4}, "percent_of_heat_by_branch": {"1": 31, "2": 23, "3": 11, "4": 7, "5": 3, "6": 7, "7 to 54": 17}, "modes_that_carry_the_most_heat": [{"branch": 1, "at": "q = (1/9, 0, 0)", "equivalent_wavevectors": 4, "frequency_cm-1": 35, "speed_km_per_s": 4.3, "lifetime_ps": 58, "percent_of_heat": 3.9}, {"branch": 6, "at": "q = (1/9, 0, 2/5)", "equivalent_wavevectors": 8, "frequency_cm-1": 133, "speed_km_per_s": 7.6, "lifetime_ps": 10, "percent_of_heat": 2.9}, {"branch": 3, "at": "q = (0, 0, 1/5)", "equivalent_wavevectors": 2, "frequency_cm-1": 62, "speed_km_per_s": 8.5, "lifetime_ps": 23, "percent_of_heat": 2.6}, {"branch": 1, "at": "q = (1/9, 0, 1/5)", "equivalent_wavevectors": 8, "frequency_cm-1": 42, "speed_km_per_s": 3.9, "lifetime_ps": 25, "percent_of_heat": 2.3}, {"branch": 2, "at": "q = (1/9, 1/9, 1/5)", "equivalent_wavevectors": 8, "frequency_cm-1": 64, "speed_km_per_s": 4.6, "lifetime_ps": 18, "percent_of_heat": 2.0}, {"branch": 1, "at": "q = (0, 0, 1/5)", "equivalent_wavevectors": 2, "frequency_cm-1": 31, "speed_km_per_s": 4.2, "lifetime_ps": 69, "percent_of_heat": 2.0}, {"branch": 2, "at": "q = (0, 0, 1/5)", "equivalent_wavevectors": 2, "frequency_cm-1": 31, "speed_km_per_s": 4.2, "lifetime_ps": 69, "percent_of_heat": 2.0}, {"branch": 2, "at": "q = (1/9, 0, 1/5)", "equivalent_wavevectors": 8, "frequency_cm-1": 55, "speed_km_per_s": 5.2, "lifetime_ps": 12, "percent_of_heat": 1.9}], "heat_capacity_weighted_anharmonic_linewidth_percent_of_frequency": 1.6, "cubic_forces_at_classical_thermal_displacements_percent_of_harmonic": 18, "four_phonon_percent_of_heat_carrying_phonons_scattering": 19, "tunnelling_percent_of_conductivity": 5}, "structure": {"cell": {"a": 4.572, "c": 9.241}, "sites": [["Pd", "2a", 0, 0, 0], ["Cr", "2a", 0, 0, 0.333], ["Sb", "2a", 0, 0, 0.6658], ["O", "4c", 0.1925, 0.1925, 0.1689], ["O", "4c", 0.1924, 0.1924, 0.4993], ["O", "4c", 0.1946, 0.1946, 0.8315]], "relaxed_in": "r²SCAN+U (U = 1 eV on Cr)", "starting_structure": "a calculated one from the Alexandria database"}, "ground_state": {"method": "r²SCAN+U", "program": "dft", "energy_above_hull_meV_per_atom": 7, "magnetic_order": "antiferromagnetic"}, "notes_on_the_results": {"notes": ["The conductivity would be 28% higher without four-phonon scattering, and 1% lower in the relaxation-time approximation.", "Our own correction for the longest sound waves, which phono3py's mesh samples poorly, gives 10% of the conductivity.", "The grains' walls are taken to scatter every phonon. The conductivity in grains includes 0.64 W/(m K) of tunnelling, which was calculated again with the walls' scattering added to the modes' widths. The values by axis within one grain include tunnelling.", "Tunnelling isn't calculated again for the mean values without four-phonon scattering and with one isotope of each element, but is held at 0.64 W/(m K).", "By the fitted force constants, the lowest optical mode at Γ is 65 cm⁻¹, moving the atoms mostly perpendicular to c, with 100% of its kinetic energy on O (37% on O1 and 34% on O2); and the lowest mode of the waves that double the cell, at Z, is 74 cm⁻¹, moving the atoms mostly perpendicular to c, with 37% of its kinetic energy on Sb, 26% on Pd, 24% on O and 14% on Cr. A mode can be low because its atoms are heavy, so these shares needn't show which atom is held most loosely.", "A separate calculation of its harmonic spectrum, by frozen waves, found no imaginary mode at its own wavevectors."]}, "run_times": {"this_property": ["Drawing of randomly displaced supercells: 3 s on 4 vCPUs (AMD EPYC).", "r²SCAN+U single point, 44 runs (spin-polarised): from 39 s (108 atoms, 6 k-points) to 4.1 min (180 atoms, 12 k-points) on 16 vCPUs, summing to 65 min.", "PBEsol+U single point (36 atoms, 32 k-points, spin-polarised): 25 s on 4 vCPUs (AMD EPYC).", "PBEsol+U single point, 2 runs (36 atoms, spin-polarised): 18 s (100 k-points) and 21 s (128 k-points) on 16 vCPUs (AMD EPYC).", "PBEsol+U relaxation (36 atoms, 75 k-points, spin-polarised, 5 steps): 26 s on 16 vCPUs (AMD EPYC).", "PBEsol+U single point with band energies, 3 runs (36 atoms, 100 k-points, spin-polarised): from 24 s (bands at 24 k-points) to 49 s (bands at 39 k-points) on 16 vCPUs (AMD EPYC), summing to 99 s.", "PBEsol+U DFPT permittivity and Born charges with their ground state (36 atoms, 100 k-points, further k-points of its own for the field's response, spin-polarised): 79 s on 16 vCPUs (AMD EPYC).", "phono3py and FourPhonon, phonon Boltzmann transport with three-phonon scattering and randomly sampled four-phonon processes, after a fit of force constants to given forces (18 atoms, 405 three-phonon q-points): 3.4 min on 16 vCPUs (AMD EPYC).", "Together these used 19 vCPU-hours."]}}